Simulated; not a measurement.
{"capacitor": "A film of wurtzite Al₀.₈₆B₀.₁₄N (0001), 8 cation planes thick, at the polar bulk's lattice, between Cu(111) electrodes", "model": "It's a periodic stack at 0 K, which starts as one domain with abrupt, coherent interfaces, though the search may move their outermost anions. One slab of the electrode joins the film's top to the next image's bottom, which shorts the capacitor. The cell's area is 55.8 Å², each plane has 7 of the film's cations, and the electrodes are strained onto it. The alloy is one ordered arrangement, with the same composition in every layer, and its rarer cations in zigzag chains of neighbours across the film, so its gap can differ from a random alloy's. Unless a change is named, the film starts stoichiometric, in whole bilayers. Polarisation is counted from the flat, layered form's, so it points to the metal-polar face.", "method": "Plane-wave PAW DFT in VASP 6.6.1 at 520 eV, with 4 irreducible k-points, Gaussian smearing of 0.15 eV and no spin. For each face the learned potential PET-MAD proposed structures, from a basin-hopping search of the registry and the outermost atoms' places, at one orientation of the electrode. Where it found several low ones, they were ranked by three DFT steps each, in a film of 6 cation planes whose middle was held as in the bulk. The whole stack's atoms and its third cell vector were then relaxed in r²SCAN+rVV10, with PET-MAD proposing the steps. Every other method is a single point on that structure. A barrier is the distance from the Fermi level to the film's band edge, extrapolated to its outermost cations along the straight line of the electrostatic potential at its middle's atoms, whose slope is the field. In a polar (001) fluorite that line is fitted with a tail from each face, which falls to 31% a plane, so its field is the one that the middle would have without the faces' distortions. r²SCAN+rVV10's edges are those of a crystal that repeats the film's middle, on a Γ-centred mesh and without spin–orbit coupling. Each other method's edges are those, moved by its difference from r²SCAN+rVV10 in the bulk. r²SCAN+rVV10, PBEsol, LDA and RPBE, whose gaps are too small, are each self-consistent in the whole stack. The values with HSE06's edges keep r²SCAN+rVV10's potential and Fermi level in the stack. The polarisation is the Berry phase of the crystal that repeats the middle, and the displacement field adds the electrons' response to the film's field, by PBEsol's optical permittivity. A layer's offset is null where it lacks a fifth or more of the bulk's anions. A contact is a pair within 1.2 times the sum of its covalent radii, and isn't a bond where anions lie between two metals.", "known_errors": "These ideal interfaces miss our marks against measured ones, which are rough, oxidised and full of defects. Our 52 barriers with HSE06's edges are a mean of 0.6 eV (28%) off, counting three that we couldn't calculate as wholly wrong, and their changes between electrodes 0.47 eV (94%), with 71% of signs right. In GaN the Fermi level always came out too near the valence band, by up to 1.2 eV. In our own tests, HSE06 in the whole stack differed from its edges alone by a mean of 0.15 eV, and by up to 0.7 (25%). An electrode twice as thick moved two stacks' barriers by up to 0.07 eV (3%), and Quantum ESPRESSO matched VASP's PBEsol barriers to a mean of 0.01 eV (under 1%). The barriers' changes on switching also miss our mark. Eight are a mean of 0.7 eV (130%) from measured ones, which is worse than guessing no change. SrRuO₃'s screening length on BaTiO₃ is 2.1 and 3.4 times two measured ones. An electrode twice as thick moved two stacks' changes by 0.05 eV (14 and 10%). Faces of nearly the same energy can have very different barriers, and the search can miss a lower one. Between HfO₂, Hf₀.₅Zr₀.₅O₂ and ZrO₂ on one electrode, beyond the usual shift between those films, 30% of the barriers differed by over 0.25 eV (14% of their mean), and the worst by 2.5 eV, which can reverse the change on switching. So such a difference may come from the face that was found, and not from the film or electrode.", "numerical_checks": "The relaxation took 4 DFT points, and left a largest force of 0.024 eV/Å. A single point with spin ended with no moment over 0.05 µB. A finer k-mesh moves PBEsol's barriers by up to 0.034 eV (0.8% of its gap), and the voltage across the film from -0.565 to -0.564 V (by 0%).", "doubts": ["The electrode is strained by up to 6.1%."], "the_film's_bulk": {"lattice": "stress-free", "atoms_in_its_cell": 28, "that_cell's_r²SCAN+rVV10_edges_A": [8.015, 8.035, 4.827], "angles_deg": [90.0, 90.0, 120.0], "gaps_eV": {"r²SCAN+rVV10": 5.15, "PBEsol": 4.47, "LDA": 4.57, "RPBE": 4.58, "TASK": 6.17, "HSE06": 5.92}, "the_polar_phase's_r²SCAN+rVV10_polarisation_across_the_film_uC_per_cm2": 138.1, "its_PBEsol_optical_permittivity": 4.79}, "the_electrodes": {"crystal": "fcc Cu", "face": "Cu(111)", "r²SCAN+rVV10_bulk_a_b_c_A": [3.569, 3.569, 3.569], "principal_strains_to_fit_the_film_percent": [6.1, 5.8], "atomic_planes": 5, "atoms_in_its_first_plane": {"Cu": 9}}, "on_switching": {"about": "The downward state is the upward one inverted. Each polarity has its own lowest interfaces, so these include any change in their bonding or registry, which a real electrode may not follow. The effective screening length is ε₀ times the barrier's change over the displacement field's, and is negative where that bonding outweighs the imperfect screening.", "either_electrode": {"electron_barrier_with_the_polarisation_pointing_away_less_towards_it_eV": {"r²SCAN+rVV10": 0.61, "PBEsol": 0.57, "LDA": 0.6, "RPBE": 0.56, "the_methods_agree_in_sign": "yes", "PBEsol_on_a_finer_k-mesh": 0.56}, "r²SCAN+rVV10_effective_screening_length_A": 0.02}}, "polarised_upwards": {"outcome": "It stays polar, with 99% of the bulk's polarisation across its middle.", "between_the_outermost_cation_planes_A": 16.95, "barriers_at_the_bottom_and_top_eV": {"HSE06's edges on r²SCAN+rVV10's line-up": {"for_electrons": [3.82, 3.21], "for_holes": [2.06, 2.67]}, "r²SCAN+rVV10": {"for_electrons": [3.7, 3.09], "for_holes": [1.41, 2.02]}, "PBEsol": {"for_electrons": [3.19, 2.63], "for_holes": [1.23, 1.8]}, "LDA": {"for_electrons": [3.31, 2.71], "for_holes": [1.22, 1.82]}, "RPBE": {"for_electrons": [3.25, 2.69], "for_holes": [1.28, 1.84]}, "PBEsol_on_a_finer_k-mesh": {"for_electrons": [3.22, 2.66], "for_holes": [1.2, 1.76]}}, "upward_field_in_the_film_MV_per_cm": {"r²SCAN+rVV10": -3.6, "PBEsol": -3.3, "LDA": -3.5, "RPBE": -3.3}, "r²SCAN+rVV10_in_the_middle": {"upward_polarisation_of_its_structure_at_no_field_uC_per_cm2": 136.4, "upward_displacement_field_uC_per_cm2": 134.9, "strain_across_the_film_percent": 0.0}, "r²SCAN+rVV10_cation_planes_from_the_bottom": {"height_A": [0.0, 2.42, 4.83, 7.24, 9.65, 12.07, 14.48, 16.95], "cations'_offset_above_their_layer's_anions_A": [0.54, 0.55, 0.55, 0.55, 0.55, 0.55, 0.55, 0.59], "that_offset_in_the_bulk_A": [0.56, 0.56, 0.56, 0.56, 0.56, 0.56, 0.56, 0.56], "states_at_the_Fermi_level_per_eV_and_cation": [0.0035, 0.00094, 9.6e-05, 1.6e-05, 6.5e-05, 0.00048, 0.0041, 0.027], "cations'_mean_Bader_charge_e": [2.38, 2.38, 2.38, 2.38, 2.38, 2.38, 2.38, 2.21]}, "r²SCAN+rVV10_interfaces": {"bottom": {"outermost_cations_to_the_electrode's_first_plane_A": 2.42, "that_plane's_buckling_A": 0.13, "outermost_non-metals'_heights_beyond_those_cations_A": {"N": [0.4, 0.4, 0.55, 0.56, 0.58, 0.63, 0.63]}, "contacts_from_the_film_to_the_electrode": [{"pair": "N–Cu", "per_nm2": 16.1, "shortest_and_mean_A": [1.97, 2.08]}, {"pair": "Al–Cu", "per_nm2": 19.7, "shortest_and_mean_A": [2.56, 2.79]}], "Bader_charge_of_the_electrode's_nearer_half_e_per_nm2": 3.44, "outermost_non-metals'_mean_Bader_charges_e": {"N": -2.12}, "search": "PET-MAD relaxed 192 structures, and DFT tried 2. In J/m² over the chosen one they had 0.00, 0.11 in r²SCAN+rVV10, roughly, and 0.00, 0.13 on PET-MAD."}, "top": {"outermost_cations_to_the_electrode's_first_plane_A": 2.34, "that_plane's_buckling_A": 0.13, "outermost_non-metals'_heights_beyond_those_cations_A": {"N": [-0.83, -0.59, -0.59, -0.53, -0.53, -0.52, -0.51]}, "contacts_from_the_film_to_the_electrode": [{"pair": "Al–Cu", "per_nm2": 32.3, "shortest_and_mean_A": [2.5, 2.76]}], "Bader_charge_of_the_electrode's_nearer_half_e_per_nm2": -4.67, "outermost_non-metals'_mean_Bader_charges_e": {"N": -2.37}, "search": "PET-MAD relaxed 192 structures, and DFT tried 2. In J/m² over the chosen one they had 0.02, 0.00 in r²SCAN+rVV10, roughly, and -0.08, 0.00 on PET-MAD."}}, "r²SCAN+rVV10_structure": {"formula": "N56B8Al48Cu45", "cell_A": [[8.015, 0.0, 0.0], [-4.021, 6.956, 0.0], [3.053, 0.768, 29.576]], "only_these_atoms_are_printed": "those from 0.7 Å inside the outermost cations' planes to 3.7 Å outside", "atoms_x_y_z_A": "Cu -1.48 5.48 -2.50; Cu 0.11 3.35 -2.48; Cu 1.08 5.94 -2.44; Cu 1.38 0.76 -2.44; Cu 3.97 1.27 -2.41; Cu 5.50 3.29 -2.40; Cu 2.53 3.33 -2.37; Cu 6.80 1.05 -2.37; Cu 3.74 5.57 -2.37; N -1.73 4.21 -0.63; N 1.21 3.29 -0.63; N 4.00 2.23 -0.58; N 0.50 6.24 -0.56; N 1.50 0.23 -0.55; N 3.51 5.47 -0.40; N 7.04 1.10 -0.40; Al -0.53 2.88 -0.03; Al 4.54 3.96 -0.02; Al 1.74 4.98 -0.01; Al 2.24 1.85 0.00; Al 5.22 0.91 0.00; Al -1.26 5.93 0.01; B -3.96 6.91 0.05; N -1.36 6.07 16.35; N 2.21 1.67 16.35; B 1.69 0.26 16.40; N -0.58 2.99 16.42; N 5.21 0.90 16.42; N 4.48 3.89 16.42; N 1.70 4.93 16.43; Al 3.46 5.37 16.99; Al 6.98 1.26 17.00; Al 1.18 3.20 17.05; Al -1.81 4.29 17.06; Al 0.46 6.24 17.06; Al 3.98 2.17 17.06; Cu 1.66 4.89 19.20; Cu 7.09 0.13 19.24; Cu 4.43 4.87 19.29; Cu 5.67 2.59 19.29; Cu 2.89 2.59 19.29; Cu -0.92 4.97 19.29; Cu 0.26 2.49 19.29; Cu 1.68 0.23 19.32; Cu 4.35 0.36 19.33"}}, "run_times": ["r²SCAN+rVV10 relaxation of the film's bulk crystal in VASP (28 atoms): 6,604 s on 32 vCPUs (AMD EPYC).", "r²SCAN+rVV10, PBEsol, LDA, RPBE, TASK band edges of the film's bulk crystal in VASP (28 atoms): 261 s on 32 vCPUs (Intel Xeon).", "HSE06 band edges of the film's bulk crystal in VASP (28 atoms): 4,354 s on 32 vCPUs (AMD EPYC).", "r²SCAN+rVV10 Berry phases and PBEsol optical permittivity of the film's bulk crystal in VASP (28 atoms): 1,156 s on 32 vCPUs (AMD EPYC).", "r²SCAN+rVV10 relaxation of an electrode's bulk crystal in VASP (4 atoms): 247 s on 16 vCPUs (AMD EPYC).", "search for an interface's structure with the learned potential PET-MAD, 2 runs (101 atoms): 664 to 694 s each on 32 vCPUs (AMD EPYC).", "first relaxation of a capacitor with the learned potential PET-MAD, 4 runs (129 to 157 atoms): 18 to 27 s each on 8 vCPUs (AMD EPYC).", "r²SCAN+rVV10 relaxation of a capacitor in VASP, with steps from PET-MAD, 4 runs (129 to 157 atoms): 1,658 to 4,598 s each on 32 vCPUs (AMD EPYC, Intel Xeon).", "r²SCAN+rVV10 single point of a capacitor in VASP, with Bader charges by critic2 (157 atoms): 1,269 s on 32 vCPUs (AMD EPYC).", "PBEsol, LDA, RPBE single points of a capacitor in VASP (157 atoms): 1,157 s on 32 vCPUs (AMD EPYC).", "PBEsol single point of a capacitor in VASP (157 atoms): 544 s on 32 vCPUs (AMD EPYC).", "r²SCAN+rVV10 single point of a capacitor with spin in VASP (157 atoms): 2,110 s on 32 vCPUs (AMD EPYC).", "single points of a capacitor in VASP, with no result: 1,497 s on 32 vCPUs (Intel Xeon).", "r²SCAN+rVV10 band edges and Berry phase of a crystal that repeats the film's middle in VASP (28 atoms): 173 s on 32 vCPUs (Intel Xeon)."]}